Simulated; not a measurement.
{"property": "capture of carriers at a defect's level", "host": "monoclinic HfO₂", "formula": "HfO2", "space_group": "P2_1/c", "defect": "Ca on a site of Hf next to Ca on a site of Hf", "symbol": "Ca_Hf–Ca_Hf", "level": "(-2/-3)", "method": "Every value is calculated by DFT, and not measured, in our plane-wave PAW DFT code. Each is under its method's name: the screened hybrid HSE06; DD-r²SCAN, which is r²SCAN with a share of 1/ε∞ = 0.22 of unscreened exact exchange; the middle-range hybrid HISS; or plain r²SCAN, whose gap is too narrow. The cell has 144 sites, on r²SCAN's lattice, with one mean-value k-point and smooth cutoffs centred on 510 eV (HSE06 and HISS) and 540 eV (DD-r²SCAN and r²SCAN). Each charge's start came from a search of many sites, shapes and spins in r²SCAN and HSE06, on an earlier build. HSE06 relaxed those starts. To find two states that a downhill path joins, one charge's structure is then given the other charge and relaxed. Each method relaxed both states at those spins, and followed each along the line through the minima, with closed shells kept unpolarised. Lower electronic states were searched for at both minima's structures, and not at the other points. The points take a looser SCF tolerance than the default, which moved a test's energy by under 0.2 meV. Where the carrier leaves its orbital on the defect, the difference of the two curves is extended as a straight line. Levels have Kumagai and Oba's correction (Phys. Rev. B 89, 195205), and count from that method's own band edges. The ions beyond the cell are added, as a second vibration that a point charge displaces, to the relaxation energies, Huang–Rhys factors, light, barriers and cross-sections. Cross-sections follow Alkauskas, Yan and Van de Walle (Phys. Rev. B 90, 075202), on each method's anharmonic curves. All take HSE06's electron–phonon coupling with the bands within 26 meV of the edge, uncorrected for the cell's charge, and a point charge's Sommerfeld factor at HSE06's harmonic mean mass. That analysis is by our own code. There is no spin–orbit coupling, dispersion term, vibrational entropy or narrowing of the gap by vibrations.", "lab_check": {"result": "This kind missed most of the marks that were set before it was compared with measurements. Only its levels passed. The figures are HSE06's, mostly for Si, Ge and GaN, and no gate oxide or silicon nitride was checked.", "levels": "Passed in HSE06 and DD-r²SCAN, and missed in the other two. 55 of 57 were found, and missed by 0.13 eV on average (10% of the gap), and by up to 0.67. DD-r²SCAN's missed by 0.13, HISS's by 0.18 and r²SCAN's by 0.28. Differences within a host missed by 0.14 eV, which is 90% of their mean size, though those over 0.2 eV had the right sign in 93% of pairs. The only three in oxides (Ga₂O₃ and ZnO) were all about 0.4 eV too shallow (34 to 71% of their depth). HSE06's gaps of GaN and AlN are 8% too narrow, and the other hybrids' 5 to 16% too wide. Oxides' gaps may be further off.", "relaxation_energies": "Missed. 20 were too large by 0.17 eV on average (53% of the measured mean), as an offset and not a factor, and the other hybrids' were larger still. In GaN about 0.07 eV of that comes from how the measured ones are defined. Changes within a host were good to 28%, and those over 0.1 eV had the right sign in 96% of pairs. Ten phonon energies were 37% too low, largely as they leave out the ions beyond the cell.", "light": "Missed. All 16 energies were too low, by 0.45 eV on average (17%; DD-r²SCAN's missed by 12% and HISS's by 11%) and by up to 1.3 in ZnO, though changes over 0.2 eV within a host all had the right sign. Ten widths in GaN were within 11% on average, but their order was unreliable.", "cross_sections": "Missed badly. 30 of 44 got a value. The 16 that release under three times their relaxation energy were off by a median factor of 10, and by up to 10⁵. The other 14 were off by a median factor of about 6,000, and by up to 10¹⁰ or more, nearly all too low, as were all 7 at attractive centres.", "barriers": "Missed. The cross-sections' own had a value for only 11, which missed by 0.02 eV on average, or as much as their size. Of the 16 classical barriers on the curves, 8 were under 0.1 eV, and the rest were 0.12 to 2.3 eV. So a high barrier or a small cross-section here doesn't show that the real capture is slow."}, "known_error": "A random sample, of 69 levels of 25 defects, was repeated in HSE06 in a cell about twice as large, at one k-point. In gaps over 2 eV the levels moved by 0.3% of the gap on average, the relaxation energies by 1.5% of their mean and the barriers by 5% of theirs. In narrower gaps those were 1.3%, 7% and 27%, the last mostly in a few cases. Cross-sections typically moved under twofold, but at worst by over 10⁵ (in Ge). By the later, fuller set of those repeats, about one in nine distances between the minima, and one in seven Huang–Rhys factors, moved by 10% or more. Searching 26 crossings in all coordinates changed their barriers by about 20% of their mean, and lowered 5 by over 0.1 eV. In a small cell, VASP's HSE06 repeated 172 sums of the two relaxation energies to 0.3% of their mean in the wider gaps, and to 0.5% in the narrower. In one more it ended in another electronic state, and was 55% higher. A barrier that rests on an extended curve is rough. Searching 61 defects again, with three times the random moves, found a lower state at 7 of their 183 stable charges (4%).", "definitions": "Q is the mass-weighted distance along the straight line from the higher charge's minimum (x = 0) to the lower's (x = 1). A charge's relaxation energy is its energy at the other's structure above its own minimum. Its phonon energy is from the cell's curvature along Q about that minimum, and its Huang–Rhys factor counts the phonons in its relaxation. A barrier on the curves is the least classical energy at which the two states meet, with the carrier at its band's edge. Tunnelling or a crossing off the line can make a real activation energy far lower, and a repulsive centre's field adds to it. Marcus's is (released − λ)²/4λ, for the mean relaxation energy λ, where the two are within twofold. A capture is inverted if it releases more than the final charge's relaxation energy. Light's energies are vertical ones, between the level and that band's edge. They're given where they lie in the gap and both charges keep the carrier on the defect, and don't show that it glows. A width is at half height, for a Gaussian. It takes one vibration along the line for all those in the cell, and so is narrower than they would give wherever soft and stiff ones both take part. A cross-section is for direct capture by many phonons alone, into one final structure, and is the coefficient over √(3kT/m), with the density-of-states mass. It leaves out capture through excited or hydrogen-like states, other vibrations, Auger capture and light, so a real one can be far larger. The carrier is taken to be in its band, though many oxides trap holes by themselves. A host's atom between the sites, with an empty site beside it, has sometimes just swung aside by about 1 Å, with its bonds whole. A small v is a vacancy.", "notes_with_values_in_HSE06_unless_they_name_another_method": ["In this host HSE06 traps a hole with no defect, about 0.11 eV from its band's edge. So a defect binds one only by as much as its level is deeper than that.", "Some of these results are doubtful; see the notes after them."], "band_gap_eV": {"HSE06": 5.72, "DD-r²SCAN": 6.58, "HISS": 6.58, "r²SCAN": 4.59}, "level_above_valence_band_eV": {"HSE06": 3.0, "DD-r²SCAN": 3.23, "HISS": 3.55, "r²SCAN": 1.98}, "distance_between_the_minima_u½Å": {"HSE06": 4.33, "DD-r²SCAN": 4.49, "HISS": 4.59, "r²SCAN": 4.31}, "longest_move_of_an_atom_Å": {"HSE06": 0.46, "DD-r²SCAN": 0.51, "HISS": 0.55, "r²SCAN": 0.45}, "part_of_each_relaxation_energy_from_ions_beyond_the_cell_eV": 0.28, "states": [{"charge": -2, "net_spin_μB": 0, "structure_in_HSE06": "One O lies between the sites, with 1 O at 1.45 Å, 1 Hf at 2.21 Å and 2 Ca at 2.28 to 2.44 Å. One Ca lies on a 7-fold site of Hf, with 7 O at 2.20 to 2.44 Å. One Ca lies on a 7-fold site of Hf, with 7 O at 2.20 to 2.39 Å. A 3-fold site of O is empty, 1.63 Å from the O, 2.00 Å from the Ca and 2.16 Å from the Ca.", "relaxation_energy_eV": {"HSE06": 3.04, "DD-r²SCAN": 3.23, "HISS": 3.82, "r²SCAN": 2.14}, "phonon_energy_meV": {"HSE06": 66, "DD-r²SCAN": 67, "HISS": 74, "r²SCAN": 59}, "Huang_Rhys_factor": {"HSE06": 45.0, "DD-r²SCAN": 47.0, "HISS": 51.0, "r²SCAN": 35.0}}, {"charge": -3, "net_spin_μB": 1, "structure_in_HSE06": "One O lies between the sites, with 1 Hf at 2.24 Å, 5 O at 2.24 to 2.77 Å and 2 Ca at 2.27 to 2.33 Å. One Ca lies on a 7-fold site of Hf, with 7 O at 2.21 to 2.39 Å. One Ca lies on a 7-fold site of Hf, with 7 O at 2.19 to 2.38 Å. A 3-fold site of O is empty, 1.37 Å from the O, 1.99 Å from the Ca and 2.14 Å from the Ca.", "relaxation_is_a_rough_one_from_an_extended_curve_in": "HSE06, HISS and r²SCAN", "relaxation_energy_eV": {"HSE06": 4.01, "DD-r²SCAN": 3.68, "HISS": 4.57, "r²SCAN": 3.62}, "phonon_energy_meV": {"HSE06": 29, "DD-r²SCAN": 29, "HISS": 29, "r²SCAN": 29}, "Huang_Rhys_factor": {"HSE06": 130.0, "DD-r²SCAN": 120.0, "HISS": 150.0, "r²SCAN": 120.0}}], "electron_capture": {"reaction": "Ca_Hf–Ca_Hf(-2) + e⁻ → Ca_Hf–Ca_Hf(-3)", "centre": "repulsive", "energy_released_eV": {"HSE06": 2.72, "DD-r²SCAN": 3.35, "HISS": 3.02, "r²SCAN": 2.61}, "barrier_rests_on_an_extended_curve_in": "HSE06, DD-r²SCAN, HISS and r²SCAN", "barrier_on_the_curves_eV": {"HSE06": "0.0 to 0.1, by where the extension begins", "DD-r²SCAN": 0.06, "r²SCAN": 0.09}, "Marcus's_barrier_eV": {"HSE06": 0.05, "DD-r²SCAN": 0.0, "HISS": 0.08, "r²SCAN": 0.01}, "doubts_on_the_cross_section": "The coupling along the line is very weak, as it is where symmetry forbids it, so other vibrations, or a band just past the edge, may carry the capture.", "direct_multiphonon_cross_section_at_300_K_cm²": {"DD-r²SCAN": 1.6e-21, "HISS": 5.2e-23, "r²SCAN": 5.3e-22}, "its_range_among_the_hybrids_in_decades": 1.5, "in_HSE06": {"coupling_eV_per_u½Å": 0.0015, "coupling_taken_at": "Ca_Hf–Ca_Hf(-3)", "Sommerfeld_factor_at_300_K": 0.00016}}, "hole_capture": {"reaction": "Ca_Hf–Ca_Hf(-3) + h⁺ → Ca_Hf–Ca_Hf(-2)", "centre": "attractive", "energy_released_eV": {"HSE06": 3.0, "DD-r²SCAN": 3.23, "HISS": 3.55, "r²SCAN": 1.98}, "barrier_on_the_curves_eV": {"HSE06": 0.0, "DD-r²SCAN": 0.0, "HISS": 0.01, "r²SCAN": 0.01}, "Marcus's_barrier_eV": {"HSE06": 0.02, "DD-r²SCAN": 0.0, "HISS": 0.02, "r²SCAN": 0.07}, "no_cross_section": "No usable electron–phonon coupling was obtained."}, "agreement_between_methods": {"the_level_lies": {"in the gap's upper half": "HSE06 and HISS", "in the gap's lower half": "DD-r²SCAN and r²SCAN"}, "the_lower_barrier_on_the_curves_is": {"the hole's": "DD-r²SCAN, HISS and r²SCAN"}, "the_electron's_capture_is": {"not inverted": "HSE06, DD-r²SCAN, HISS and r²SCAN"}, "the_hole's_capture_is": {"not inverted": "HSE06, DD-r²SCAN, HISS and r²SCAN"}, "range_of_λ_among_the_hybrids_as_percent_of_its_mean": 20}, "atoms_in_HSE06": {"orbital_that_takes_the_carrier": "By Löwdin's projections at x = 0.5 and one k-point, which can make like atoms differ, it has 51% on O1 (mostly p) and 36% on O2 (mostly p), and 1% on the half of the atoms that is furthest from the defect.", "bonds_and_near_distances_that_change_most_Å_from_-2_to_-3": ["O2–O1 1.452 → 2.242", "O12–Hf1 2.199 → 2.365", "Hf3–O2 2.153 → 2.002", "Hf3–O13 2.121 → 2.250", "O1–Ca1 2.444 → 2.333", "Hf1–O2 2.104 → 2.004"], "columns": "atom | place at x = 0, in Å from the defect's middle | move to x = 1, in Å | moments at x = 0 and 1, in μB | Bader charges likewise", "nearest_atoms": ["Ca1 | 1.64 1.11 -0.30 | -0.02 0.01 0.00 | 0.00 0.01 | 1.59 1.59", "Ca2 | -1.26 -1.54 0.03 | 0.00 0.04 0.04 | 0.00 0.01 | 1.58 1.58", "O1 | -0.32 0.33 0.93 | -0.15 0.24 -0.36 | 0.00 0.73 | -0.71 -0.92", "O2 | -0.36 -0.69 1.97 | -0.16 -0.26 0.25 | 0.00 0.19 | -0.79 -1.25", "O3 | 0.48 2.86 0.35 | 0.07 0.10 -0.04 | 0.00 0.03 | -1.34 -1.33", "O4 | 0.72 -2.45 0.34 | 0.00 0.04 -0.03 | 0.00 0.00 | -1.37 -1.37", "O5 | -1.98 -2.99 -1.48 | 0.01 0.01 0.01 | 0.00 0.00 | -1.41 -1.41", "Hf1 | -1.67 0.83 2.61 | 0.10 -0.09 -0.09 | 0.00 0.00 | 2.76 2.76", "O6 | 2.45 -0.40 1.15 | -0.03 0.01 0.02 | 0.00 0.00 | -1.40 -1.40", "O7 | -2.42 -3.04 1.28 | -0.01 -0.02 0.00 | 0.00 0.00 | -1.40 -1.40", "O8 | 0.83 1.79 -2.33 | 0.01 0.00 -0.02 | 0.00 0.00 | -1.37 -1.37", "O9 | -2.26 -0.27 -1.64 | -0.04 -0.01 -0.02 | 0.00 0.00 | -1.43 -1.42", "Hf2 | -0.87 0.85 -2.72 | 0.00 -0.01 0.03 | 0.00 0.00 | 2.71 2.71", "O10 | 2.86 2.29 1.34 | 0.01 0.01 0.00 | 0.00 0.00 | -1.41 -1.41", "Hf3 | 1.40 -1.90 2.21 | -0.14 0.06 0.02 | 0.00 0.00 | 2.75 2.75", "O11 | 0.04 -3.29 2.93 | 0.07 -0.17 -0.04 | 0.00 0.01 | -1.38 -1.37", "O12 | -2.73 2.31 3.85 | 0.00 0.01 -0.01 | 0.00 0.00 | -1.41 -1.41", "O13 | 2.95 -3.02 1.27 | -0.02 0.00 -0.01 | 0.00 0.00 | -1.40 -1.41"]}, "curves_in_HSE06": {"columns": "x | Q in u½Å | the cell's energy in eV above its own minimum, of Ca_Hf–Ca_Hf(-2) | of Ca_Hf–Ca_Hf(-3). Brackets mark a point that the curve leaves out, as one charge's electrons are changing their state there or before it, and a dash one that wasn't obtained.", "points": ["-0.40 | -1.73 | 2.664 | –", "-0.32 | -1.37 | 1.449 | –", "-0.22 | -0.97 | 0.626 | –", "-0.16 | -0.68 | 0.282 | (3.507)", "0.00 | 0.00 | 0.000 | (3.125)", "0.25 | 1.08 | 0.414 | 1.856", "0.50 | 2.17 | 1.227 | 0.669", "0.75 | 3.25 | 2.060 | 0.138", "1.00 | 4.33 | 2.757 | 0.000", "1.24 | 5.38 | 3.298 | 0.099", "1.61 | 6.97 | (3.967) | 0.570", "1.97 | 8.53 | – | 1.409", "2.32 | 10.04 | – | 2.623"]}, "host_crystal": {"primitive_cell_Å": ["5.1136 0.0000 -0.0068", "0.0000 5.1816 0.0000", "-0.8647 0.0000 5.2237"], "supercell_matrix": [[-1, 2, -1], [1, 2, 1], [2, -1, -1]], "nearest_image_Å": 12.4, "means_over_directions_in_r²SCAN": {"optical_permittivity": 4.55, "static_permittivity": 17.6, "mean_longitudinal_optical_phonon_meV": 83}, "masses_of_one_band_and_valley_in_HSE06": {"electron": {"density_of_states": 1.6, "harmonic_mean": 1.3}, "hole": {"density_of_states": 3.1, "harmonic_mean": 2.7}}}, "notes_on_the_results": {"notes_with_values_in_HSE06_unless_they_name_another_method": ["At the other charge's structure Ca_Hf–Ca_Hf(-2) has a lower electronic state than the one whose values are given: by 0.45 eV in HSE06 (net spin 2 μB), 0.73 eV in DD-r²SCAN (net spin 2 μB), 0.87 eV in HISS (net spin 2 μB) and 0.33 eV in r²SCAN (net spin 2 μB).", "This Ca_Hf–Ca_Hf(-3) lies 0.52 eV above the lowest that was found at that charge, and so is metastable. The level between the two charges' lowest states is at 2.48 eV from the valence band's edge.", "Ca_Hf–Ca_Hf(-3) is never the lowest charge (a negative U), by at least 0.40 eV: -2 and -4 are equal at 2.08 eV from the valence band's edge.", "In DD-r²SCAN the carrier changes its orbital on the defect between the minima. The curves keep to one orbital, so barriers beyond that change are less sure."]}, "run_times": ["HSE06 relaxation and search for lower electronic states in our DFT code, 4 runs (144 atoms): 29 to 46 s each on one H100.", "HSE06 in our DFT code: both charges' relaxations, the points of both curves, and the searches for lower electronic states (144 atoms): 321 s on one H100.", "HSE06 relaxation of the perfect supercell, and band edges in the primitive cell, in our DFT code (144 atoms): 19 s on one H200.", "HSE06 electron–phonon couplings with the band edges in our DFT code (144 atoms): 160 s on one H100.", "DD-r²SCAN in our DFT code: both charges' relaxations, the points of both curves, and the searches for lower electronic states (144 atoms): 440 s on one H100.", "DD-r²SCAN relaxation of the perfect supercell, and band edges in the primitive cell, in our DFT code (144 atoms): 17 s on one H200.", "HISS in our DFT code: both charges' relaxations, the points of both curves, and the searches for lower electronic states (144 atoms): 411 s on one H100.", "HISS relaxation of the perfect supercell, and band edges in the primitive cell, in our DFT code (144 atoms): 49 s on one H200.", "r²SCAN in our DFT code: both charges' relaxations, the points of both curves, and the searches for lower electronic states (144 atoms): 1,455 s on 32 vCPUs (AMD EPYC 9755).", "r²SCAN relaxation of the perfect supercell, and band edges in the primitive cell, in our DFT code (144 atoms): 20 s on 32 vCPUs (AMD EPYC)."]}